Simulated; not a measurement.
{"step": "H2O2* → 2 OH*", "face": "Ni(111)", "about": "Part of a network of reactions for the thermal atomic layer deposition of Ni on itself. The slab was cut from the crystal at rev-vdW-DF2's lattice (a = 3.497 Å), and is 6.1 Å thick, with its lowest 50% of atoms held. It's a magnet in rev-vdW-DF2, with up to 0.7 μB on an atom, and the learned potentials that proposed its structures take no spin. In rev-vdW-DF2's tests of this slab with Cl, CO and an adatom, a finer k-mesh than the energies' moved an energy of adsorption by up to 0.01 eV (0.8%), a wider cell (where the site was the same) by 0.007 eV (0.4%), and more held layers by 0.01 eV (0.6%), where the percentages are of those energies' mean size. r²SCAN+rVV10 makes the clean slab a stronger magnet than rev-vdW-DF2 does (0.81 μB an atom against 0.65), and can stand apart on it: counted from CH₄ and H₂, it puts a C atom 0.48 eV higher, against at most 0.13 on the pure metals without spin.", "method": "Plane-wave PAW DFT in our DFT code. rev-vdW-DF2 made the structures and vibrations, from starts that learned potentials proposed, and r²SCAN+rVV10, optB88-vdW and RPBE are single points on those structures. optB88-vdW is close kin to rev-vdW-DF2, so their agreement shows little, and RPBE has no dispersion, so it binds large fragments too weakly. A star marks what is adsorbed. Each fragment is alone in its cell on a clean face, where a film that grows is crowded and rough. Energies are electronic, with no zero-point energy unless they say so. The slab is Ni64, with its lowest 32 atoms held, in a cell of 0.85 nm² by 22.5 Å, with a dipole correction. Its k-mesh is 2×2 shifted for structures and 3×3 shifted for energies, which are extrapolated from a Gaussian smearing of 0.2 eV. Each energy had a search for lower electronic states. rev-vdW-DF2's also tested for a magnet, and the other methods have spin only where it found one. Wavenumbers are with the slab held still, so by the reduced mass the stretch of a bond to one of its atoms is too low, by up to about half where that atom is much the lighter. Reactants and products are each at their lowest found, and apart, from runs that aren't among those timed here. Free molecules and solids were relaxed in rev-vdW-DF2 too, in cells and meshes of their own, and each method has one cutoff for them and the slab. Atoms count as bonded within 1.22 times the sum of their covalent radii plus 0.1 Å, and hollows of different stacking aren't told apart.", "search": "The learned potential PET-MAD began 18 scans and 40 guesses with the bonds half made, and refined the lowest, which it also tried at 24 other places. Another learned potential climbed from 32 copies of the lowest tops. DFT tried 3 of the lowest paths, and a lower one may exist. Moves between sites and conformers are taken to be faster than the step. One calculator jumped between all these structures, which is the likely cause of any warning on its trajectory's energy.", "known_errors": ["Against 15 barriers of small molecules on Ru, Rh, Ir and NiAl, derived from measurements (three are those of functionals that match molecular beams, one of them RPBE), the mean absolute error was 0.41 eV (46% of the mean size) in rev-vdW-DF2, 0.50 (55%) in r²SCAN+rVV10, 0.35 (39%) in optB88-vdW and 0.16 (18%) in RPBE. On average rev-vdW-DF2 put the 7 from the gas 0.56 eV (77%) too low, the 5 splittings on the surface 0.29 eV (31%) too low and the 3 recombinations 0.28 eV (22%) too high. In rev-vdW-DF2, 29 differences between them of over 0.2 eV (0.87 on average) were 58% off, and 86% had the right sign. So rev-vdW-DF2 missed our pass mark (0.2 eV and 25%, with differences under 50% off and 85% right in sign). RPBE met it. Trends between faces are barely tested. No measured case had a halogen, a precursor or a large ligand, or was on Mo or a silicide.", "A random 162 steps were searched again on PET-MAD alone, about three times as hard and from another seed. In rev-vdW-DF2 its top was over 0.1 eV lower (about 14% of a typical barrier) in 24, and that much higher in 11. Only 10 of the lower ones were converged saddles that lead to the products, and those were at most 0.5 eV lower.", "As a test of the program alone, VASP made r²SCAN+rVV10 single points on the same structures for 1099 steps of smaller fragments without spin. Its barriers differed from our DFT code's by a mean 0.004 eV (0.6% of their mean size), and by at most 0.03."], "outcome": "The top is a saddle that was converged on DFT's forces, with a negative curvature along its mode. DFT relaxations from its two sides gave the structures before and after it. Those could stop at 0.05 eV/Å, so either may be a shelf and no true minimum. The saddle's mode hardly changes the reacting O–O distance, so it's mainly another motion, such as a turn, a slide or an approach to the slab.", "top_above_the_reactants_eV": {"rev-vdW-DF2": 0.05, "r²SCAN+rVV10": 0.05, "optB88-vdW": 0.04, "RPBE": 0.09, "range": "0.05 eV, of values near zero (0.01 eV without RPBE)"}, "top_above_the_free_molecule_eV": {"rev-vdW-DF2": -0.51, "r²SCAN+rVV10": -0.67, "optB88-vdW": -0.56, "RPBE": 0.05, "range": "0.72 eV, 161% of their mean size (0.16 eV without RPBE)", "signs": "differ, but only by RPBE's"}, "reaction_energy_eV": {"rev-vdW-DF2": -3.62, "r²SCAN+rVV10": -4.35, "optB88-vdW": -3.63, "RPBE": -3.12, "range": "1.23 eV, 33% of their mean size (0.73 eV without RPBE)", "signs": "agree"}, "rates": {"about": "By transition-state theory, at kT/h over the highest in free energy of the top and the two sides, with no tunnelling, diffusion or count of equivalent paths. Where two fragments meet, a constant is per site, and is to be multiplied by both coverages. The adsorbate's atoms vibrate harmonically on a rigid slab, with imaginary modes and those under 50 cm⁻¹ raised to that, which understates the entropy of what is loosely bound.", "°C": [200, 300, 400], "forward": {"rev-vdW-DF2_zero_point_change_to_the_top_eV": -0.02, "rev-vdW-DF2_prefactor_over_the_top_at_300_°C_per_s": "7.0e+12", "log10_rate_constant_per_s": {"rev-vdW-DF2": [12.5, 12.6, 12.7], "r²SCAN+rVV10": [12.4, 12.5, 12.6], "optB88-vdW": [12.6, 12.6, 12.7], "RPBE": [12.0, 12.2, 12.3], "range": [0.6, 0.4, 0.4], "range_without_RPBE": [0.2, 0.1, 0.1]}}, "backward": {"rev-vdW-DF2_zero_point_change_to_the_top_eV": -0.01, "rev-vdW-DF2_prefactor_over_the_top_at_300_°C_per_s": "3.6e+14", "log10_rate_constant_per_s": {"rev-vdW-DF2": [-24.4, -17.6, -12.8], "r²SCAN+rVV10": [-32.3, -24.1, -18.3], "optB88-vdW": [-24.5, -17.6, -12.8], "RPBE": [-19.6, -13.6, -9.4], "range": [12.7, 10.5, 8.9], "range_without_RPBE": [7.9, 6.5, 5.5]}}, "from_the_gas": {"about": "Of an ideal gas that is trapped at every collision, and then either leaves or takes this step, on 15 sites a nm².", "collisions_per_site_and_s_at_10_Pa": [14000.0, 13000.0, 12000.0], "log10_chance_per_collision": {"rev-vdW-DF2": [0.0, 0.0, 0.0], "r²SCAN+rVV10": [0.0, 0.0, 0.0], "optB88-vdW": [0.0, 0.0, 0.0], "RPBE": [-3.3, -3.1, -2.9], "range": [3.3, 3.1, 2.9], "range_without_RPBE": [0.0, 0.0, 0.0]}}}, "in_rev-vdW-DF2": {"apart": {"H2O2*": "O to 1 Ni", "OH*": "O to 3 Ni"}, "along_the_path": {"before": {"eV_against_the_top_on_the_structures_mesh": -0.04, "parting_O1–O3_Å": 1.5, "bonded": "O to 1 Ni"}, "top": {"eV_against_the_top_on_the_structures_mesh": 0.0, "parting_O1–O3_Å": 1.54, "bonded": "O to 1 Ni"}, "after": {"eV_against_the_top_on_the_structures_mesh": -3.42, "parting_O1–O3_Å": 4.99, "bonded": "O to 3 Ni; O to 2 Ni"}}, "at_the_top": {"bonds_to_the_slab_Å": {"O1–Ni(s)": [2.0]}, "own_bonds_Å": {"O1–H2": 0.98, "O1–O3": 1.54, "O3–H4": 0.99}, "bader_charge_e": -0.06, "bader_charges_e": {"O1": -0.62, "H2": 0.57, "O3": -0.56, "H4": 0.55}, "work_function_eV": {"clean": 5.33, "with_it": 4.98}, "d_band_centre_of_the_bonded_atoms_when_clean_eV": -1.46, "moment_of_the_cell_μB": {"clean": 41.45, "with_it": 41.34}, "largest_move_of_a_slab_atom_Å": 0.1, "wavenumbers_cm-1": "105i 44 64 88 154 241 460 520 1115 1355 3487 3511", "structure_Å": "O1 0.00 0.00 2.11; H2 0.17 0.92 2.41; O3 -1.39 -0.17 2.74; H4 -1.51 -1.13 2.53; Ni(s) 0.01 0.01 0.10"}}, "notes": ["No barrier was sought between the gas and its adsorbed state."], "run_times": ["a search for a fragment's poses with the learned potential PET-MAD (68 atoms): 246 s on 16 vCPUs (AMD EPYC).", "a search for a step's saddles with the learned potential PET-MAD (68 atoms): 2,568 s on 16 vCPUs (Intel Xeon).", "rev-vdW-DF2 search for a saddle and its ends in our DFT code, with the learned potential PET-MAD choosing the steps, 2 runs (68 atoms): 953 to 1,844 s each on 16 vCPUs (AMD EPYC, Intel Xeon).", "rev-vdW-DF2 relaxation of a slab in our DFT code (64 atoms): 78 s on 16 vCPUs (AMD EPYC).", "rev-vdW-DF2 single point on a slab in our DFT code, with a search for lower electronic states, 3 runs (64 to 68 atoms): 145 to 622 s each on 16 vCPUs (AMD EPYC, Intel Xeon).", "r²SCAN+rVV10 single point on a slab in our DFT code, with a search for lower electronic states, 2 runs (64 to 68 atoms): 550 to 864 s each on 16 vCPUs (Intel Xeon).", "optB88-vdW single point on a slab in our DFT code, with a search for lower electronic states, 2 runs (64 to 68 atoms): 157 to 158 s each on 16 vCPUs (AMD EPYC).", "RPBE single point on a slab in our DFT code, with a search for lower electronic states, 2 runs (64 to 68 atoms): 316 to 677 s each on 16 vCPUs (Intel Xeon).", "searches for saddles and their ends with a learned potential, and not DFT (68 atoms): 29 s on one shared H100.", "rev-vdW-DF2 force constants of an adsorbate by finite differences in our DFT code (68 atoms): 630 s on 16 vCPUs (AMD EPYC)."]}